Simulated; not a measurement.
{"formula": "BaLa2Si6", "space_group": "P6/mmm", "property": "optical response and colour of a metal", "method": {"name": "r²SCAN", "program": "dft", "known_error": "In our tests on 21 metals, its reflectance near 633 nm missed the measured one by 4 percentage points in the median, but by 19 to 28 in copper, TiN and AuAl₂, and in an earlier test by 38 in VN."}, "notes": ["The spectrum is that of independent particles, without local fields or spin–orbit coupling. The free electrons' damping isn't calculated, but taken as 0.1 eV. The transitions between bands are smeared by 0.1 eV, and their lifetimes, which would smooth peaks and dips, are left out.", "A reflectance is a flat surface's at normal incidence, and the colour is that of its mirror reflection in daylight. They and ε are means over polarisations. The film is free-standing and has that mean ε, and the sunlight is AM1.5G. The sphere is far smaller than the wavelength, and a value for a range is a mean over photon energy.", "r²SCAN misplaces the f levels of La, so the transitions from or to them are unreliable.", "The lowest plasmon is taken as the first energy at which ε₁ rises through zero with an ε₂ under 2, or under 5 if that zero is sharp. The strongest peak of energy loss can lie far higher. Over 8 eV ε₁ often grazes zero, so the plasmon can be many eV wide, and another zero could have counted. Its energy hasn't been tested against measurement."], "structure": {"cell": {"a": 7.179, "c": 4.6}, "sites": [["Ba", "1a", 0, 0, 0], ["La", "2c", "1/3", "2/3", 0], ["Si", "6k", 0.3377, 0, 0.5]], "relaxed_in": "r²SCAN", "starting_structure": "a calculated one from the Alexandria database"}, "values": {"unscreened_plasma_energy_of_free_electrons_eV": 5.0, "least_unscreened_plasma_energy_over_polarisations_eV": 3.35, "polarisation_of_plasmon_and_onset": "across c", "lowest_plasmon_eV": 13.14, "interband_onset_eV": null, "reflectance_percent": {"450 nm": 43, "550 nm": 56, "633 nm": 62, "650 nm": 63}, "permittivity_at_633_nm": {"ε1": -9.1, "ε2": 11}, "interband_ε2": {"0.5 eV": 79, "0.75 eV": 46, "1 eV": 39, "1.25 eV": 31, "1.5 eV": 20, "2 eV": 10, "3 eV": 10, "5 eV": 7.2}, "plasmonic_quality_−ε1/ε2_at_633_nm": 0.82, "colour_CIELAB": {"L*": 80, "a*": -1, "b*": 12, "C*": 12}, "sunlight_absorbed_by_an_opaque_piece_percent": 36, "daylight_through_a_10_nm_film_percent": 39, "width_of_hyperbolic_range_eV": 0.0, "absorption_of_a_small_sphere_in_water_um2_per_um3": {"400 to 700 nm": 21, "700 to 1350 nm": 4.7}, "mean_interband_ε2_from_800_to_2500_nm": 40}, "ground_state": {"method": "r²SCAN", "program": "dft", "energy_above_hull_meV_per_atom": 76, "magnetic_order": "none"}, "notes_on_the_results": {"notes": ["The free electrons' plasma energy is 5.00 eV (5.6 across c and 3.3 along c). The plasmon is given for light polarised across c, where the crystal conducts best. That polarisation's ε₁ first rises through zero at 3.54 eV, but with an ε₂ of 11 that is too damped to count as a plasmon. The lowest zero that is sharp, or has little loss, is the plasmon at 13.14 eV.", "Up to 8 eV, the mean ε₂ of the transitions between bands has local peaks of 11 at 4.1 eV and 7.9 at 6.3 eV. For light polarised across c, the ε₂ of the transitions between bands is already over 1 at 0.3 eV, the lowest energy that is looked at, so no onset is given. A clear window, in which it stays under 1 just above the plasmon, is looked for only where the plasmon lies under 5 eV.", "At 633 nm, by axis, ε is −15 + 12i across c and 2.2 + 9.4i along c. Depending on the polarisation, it reflects 75% across c and 37% along c, a contrast of 37 points by the unrounded values.", "The absorption of a small sphere of it in water has no strong, clear peak between 0.5 and 5 eV, but rises to 71 μm² per μm³ by 5 eV. The sphere's plasmon needs ε₁ near −3.5 and a small ε₂.", "From 1.69 eV to 3.54 eV, ε₁ is negative for one polarisation and positive for another, and that is the widest of several such stretches. But to count as hyperbolic it has to be larger in size than ε₂ in both, and no such range is 0.05 eV wide. Within that stretch it comes nearest at 2.28 eV, where ε is −9.1 + 9.5i across c and 5.1 + 9.4i along c."]}, "run_times": {"this_property": ["r²SCAN single point with independent-particle optics (9 atoms, 360 k-points, 117 bands, k·p interpolation between the k-points): 79 s on 4 vCPUs (AMD EPYC)."]}}